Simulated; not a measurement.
{"formula": "CuRhO2", "space_group": "R-3m", "property": "point defect", "of": {"defect": "O vacancy"}, "method": {"name": "DD-RSH-CAM supercell at one k-point, with the atoms held where r²SCAN left them after a search in PBEsol, and corrected for its size", "program": "VASP 6.6.1, with our DFT code for the band gap and the permittivities, and pydefect 0.10.1 for the correction", "known_error": "Seven anion vacancies' levels were 0.2 eV from measured ones on average."}, "notes": ["Charges from +2 to −2 were calculated, in a supercell of 72 atoms whose images lie 9.6 Å apart. There, at one mean-value k-point, away from Γ, VASP relaxed nine defect structures with PBEsol, and then, with r²SCAN, the best at each charge that the defect held. A relaxation stops, often at its first step in the second functional, once it is predicted to gain under 4 meV more in the first or 8 meV in the second, and that gain is counted. One that runs out of steps may have up to 50 meV left. The size correction (after Kumagai and Oba) uses a static permittivity of 9.2 to 12.3 by axis.", "The remaining notes are on the crystal's structure and ground state.", "r²SCAN puts Cu's and Ag's filled d levels too high, so such a compound's gap is typically 0.8 to 1.5 eV too narrow, and can close."], "caution": "Some of these results are doubtful; see the notes after them.", "structure": {"cell": {"a": 3.085, "c": 17.024}, "sites": [["Cu", "3a", 0, 0, 0], ["Rh", "3b", 0, 0, 0.5], ["O", "6c", 0, 0, 0.1072]], "relaxed_in": "r²SCAN", "starting_structure": "a measured one from the Crystallography Open Database"}, "values": {"host_band_gap_eV": 2.59, "stable_charges": [1, 0, -1], "transition_levels": [{"charges": "+1/0", "above_valence_band_eV": 1.09, "below_conduction_band_eV": 1.5}, {"charges": "0/-1", "above_valence_band_eV": 1.98, "below_conduction_band_eV": 0.61}]}, "ground_state": {"method": "r²SCAN", "program": "our DFT code", "energy_above_hull_meV_per_atom": 0, "magnetic_order": "none"}, "notes_on_the_results": {"notes": ["VASP then ran DD-RSH-CAM on four of the defect's structures and on the perfect cell, with the atoms held. Those are the states that were stable in r²SCAN or might become so, and the hybrid hasn't tested any other charge. The valence-band top is the perfect cell's highest level, moved by r²SCAN's step from its k-point to the true top, and the gap of 2.6 eV is DD-RSH-CAM's by our DFT code. DD-RSH-CAM's share of exact exchange falls from 100% at short range to 10% at long range, which is the inverse of the crystal's electronic permittivity, and is half way between at 0.3 Å. Where a band edge is made of d levels whose shell isn't full, DD-RSH-CAM's gap can be far too wide: by 1 to 3 eV in the monoxides from MnO to NiO (Liu et al., 2020, J. Phys.: Condens. Matter 32, 015502). In our tests it is 0.7 eV too wide in TiO₂, whose shell is empty, and in LiCoO₂, whose cobalt has no moment, it is 6.5 eV where HSE06 gives 4.2. In our tests DD-RSH-CAM gives Cu₂O its measured gap, but makes those of CuCl, CuBr and CuI 0.5 to 0.8 eV too wide.", "As the Fermi level rises through the gap, the defect's charge goes from +1 to 0, then −1. (+1/0) lies 1.09 eV above the valence-band top and 1.50 eV below the conduction-band bottom. (0/−1) lies 1.98 eV above the valence-band top and 0.61 eV below the conduction-band bottom.", "Counting from the valence-band top, the study from r²SCAN's energies, in HSE06's gap of 2.3 eV, has (0/−1) at 1.89 eV. That puts (0/−1) 0.36 eV below HSE06's conduction-band bottom.", "At a charge of +1, with one unpaired electron and 62% of the atoms' spin on four Cu, its nearest Cu (at first 1.83 Å away) moves about 0.35 Å inwards, and its 3 nearest Rh (at first 2.05 Å away) move about 0.15 Å inwards. At a charge of 0, its nearest Cu (at first 1.83 Å away) moves about 0.35 Å inwards, and its 3 nearest Rh (at first 2.05 Å away) move about 0.1 Å inwards. At a charge of −1, with one unpaired electron and 58% of the atoms' spin on one Rh, its nearest Cu (at first 1.83 Å away) moves about 0.4 Å inwards, and its 3 nearest Rh (at first 2.05 Å away) move about 0.15 Å inwards.", "At a charge of +1, DD-RSH-CAM leaves a force of 1.2 eV/Å, net of any in the perfect cell, on an atom, so that state might gain up to some tenths of an eV by relaxing."]}, "run_times": {"this_property": ["Our DFT code, r²SCAN DFPT permittivity and Born charges with their ground state (4 atoms, 500 k-points, further k-points of its own for the field's response): 18 s on 4 vCPUs (AMD EPYC).", "Our DFT code, RPA@r²SCAN dielectric matrix at one q-point with its ground state (4 atoms, 16 k-points, 420 empty bands, 150 eV screening cutoff): 4 s on 4 vCPUs (AMD EPYC).", "Our DFT code, DD-RSH-CAM single point (4 atoms, 432 k-points): 26 s on 16 vCPUs (AMD EPYC).", "Our DFT code, DD-RSH-CAM's screened stand-in single point with band energies (4 atoms, 432 k-points, bands at 4 k-points): 42 s on 16 vCPUs (AMD EPYC).", "Our DFT code, r²SCAN single point (4 atoms, 256 k-points): 4 s on 4 vCPUs (AMD EPYC).", "Our DFT code, HSE06 single point with band energies (4 atoms, 432 k-points, bands at 4 k-points): 44 s on 16 vCPUs (AMD EPYC).", "Our DFT code, r²SCAN single point with band energies (4 atoms, 400 k-points, bands at 4 k-points): 6 s on 4 vCPUs (AMD EPYC).", "Our DFT code, r²SCAN DFPT Γ-point phonons, permittivity and Born charges with their ground state (4 atoms, 500 k-points, further k-points of its own for the field's response): 29 s on 4 vCPUs (Intel Xeon Platinum 8488C).", "pydefect, finite-size charge corrections, 14 runs: 2 to 3 s each on 4 vCPUs, summing to 34 s.", "Its runs, timed or not, include those on the perfect crystal, and the semilocal search for the defect's structures."]}}